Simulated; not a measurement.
{"formula": "HgZnTe2", "space_group": "Pmn2_1", "property": "electronic permittivity and Born charges", "method": {"name": "HSE06 perturbation theory, with the ions held, on the structure from r²SCAN+rVV10", "program": "dft", "known_error": "In our tests of HSE06 on 19 crystals without moments, the electronic permittivity was typically 2% from the measured one, and at worst 35% too low."}, "notes": ["The structure's stability wasn't tested in HSE06.", "The remaining notes are on the crystal's structure and ground state.", "The ground state's two gaps alone don't show whether spin–orbit coupling has inverted the bands.", "With spin–orbit coupling a gap in r²SCAN+rVV10 is usually too narrow, unless the bands are inverted, so it needn't be nearer the real one than the gap without."], "caution": "Some of these results are doubtful; see the notes after them.", "values": {"electronic_permittivity": null, "refractive_index": null, "principal_refractive_indices": null, "birefringence": null, "reflectance_below_the_gap": null, "electronic_polarisability_Å3_per_formula_unit": null, "electronic_permittivity_tensor": null, "born_charges_e": null}, "structure": {"cell": {"a": 4.429, "b": 7.731, "c": 7.295}, "sites": [["Hg", "2a", 0, 0.0959, 0], ["Zn", "2a", 0, 0.421, 0.4995], ["Te", "2a", 0, 0.0993, 0.6144], ["Te", "2a", 0, 0.4362, 0.1357]], "relaxed_in": "r²SCAN+rVV10", "starting_structure": "a calculated one from the Alexandria database"}, "ground_state": {"method": "r²SCAN+rVV10", "program": "dft", "energy_above_hull_meV_per_atom": 18, "magnetic_order": "none"}, "notes_on_the_results": {"notes": ["The numbers that follow are only as calculated, and are too unsure to count as results. The response to a field didn't converge with the k-points of our usual mesh, and no finer one was run. The DFT code puts the error of ε∞ at 0.96.", "Electronic permittivity ε∞, with the ions held: 8.75 along a, 8.95 along b and 8.64 along c, with a mean of 8.78. Well below the gap and above the vibrations, the mean gives a refractive index of 2.963, and the birefringence is 0.051.", "Born charges in e, as means over directions: Hg +2.57, Zn +2.06, Te1 −2.41, Te2 −2.22.", "Where the gap without exact exchange is narrow or closed, as it is here, HSE06's electronic permittivity can be far off.", "Spin–orbit coupling may invert the bands, and these values, which leave it out, could then be far off.", "The remaining notes are on the crystal's structure and ground state.", "Another structure of this formula, one built by analogy in space group I-42d, lies 16 meV per atom below the crystal.", "In r²SCAN+rVV10, a gap as narrow as this crystal's is often half the real one, or less."]}, "run_times": {"this_property": ["HSE06 single point (8 atoms, 45 k-points): 23 s on 16 vCPUs (Intel Xeon).", "HSE06 DFPT permittivity and Born charges with their ground state (8 atoms, 45 k-points, 768-point k-mesh for the field's response in a reduced basis, 12-point k-mesh for the exact exchange in that response): 20 min on 32 vCPUs (Intel Xeon).", "Together these used 11 vCPU-hours."]}}